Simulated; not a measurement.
{"formula": "C12H10CdCl2N6S2", "space_group": "P2/c", "property": "relaxed structure and formation energy", "method": {"name": "r²SCAN+rVV10", "program": "dft", "known_error": "On molecular and organic crystals with hydrogen in our tests, none with a Hubbard U, it put 14 formation energies 0.1 eV per atom below their measured enthalpies, and made volumes 5% too small, on average. Its competing phases and elements may have used any of our builds. Put on one zero, their energies agreed within 0.13 meV per atom in nine of ten, but about one magnetic run in fifty ended in another state."}, "notes": ["The hull is built from a list of measured and predicted phases of these elements, in the same method. Most of those were relaxed by a learned potential and then loosely by DFT, which in a few left the potential's cell as it was.", "The formation energy leaves out zero-point energy, which matters with so much hydrogen, and in our tests those of compounds rich in N–H bonds lay 0.06 to 0.19 eV per atom below their measured enthalpies.", "An organic compound can lie far above the hull and still keep, since its bonds change only over high barriers.", "The groups are judged by their atoms' distances, and leave out bonds to metals.", "A label such as C1 counts that element's sites, in the structure's order.", "Our list of phases has no other structure of this formula, so none was compared."], "caution": "Some of these results are doubtful; see the notes after them.", "structure": {"cell": {"a": 14.583, "b": 3.846, "c": 16.332, "beta": 116.4}, "sites": [["Cd", "2e", 0, 0.0154, 0.25], ["C", "4g", 0.1878, 0.0919, 0.597], ["C", "4g", 0.25, 0.1785, 0.3407], ["C", "4g", 0.277, 0.1765, 0.6725], ["C", "4g", 0.2807, 0.153, 0.0238], ["C", "4g", 0.3703, 0.0913, 0.6727], ["C", "4g", 0.3723, -0.0729, 0.597], ["N", "4g", 0.1675, 0.0537, 0.3056], ["N", "4g", 0.1924, 0.0694, 0.0258], ["N", "4g", 0.4597, 0.1379, 0.7549], ["H", "4g", 0.1125, 0.1457, 0.5919], ["H", "4g", 0.1255, 0.1483, 0.9709], ["H", "4g", 0.2754, 0.3, 0.7315], ["H", "4g", 0.2753, 0.2859, 0.9634], ["H", "4g", 0.4442, -0.1428, 0.5968], ["S", "4g", 0.3643, 0.337, 0.3901], ["Cl", "4g", 0.0125, 0.4755, 0.8729]], "relaxed_in": "r²SCAN+rVV10", "before_relaxation": {"source": "a measured one from the Crystallography Open Database", "space_group": "P2/c", "cell": {"a": 14.133, "b": 3.969, "c": 17.038, "beta": 117.49}, "sites": [["Cd", "2e", 0, 0.0526, 0.25], ["C", "4g", 0.1849, 0.0376, 0.5893], ["C", "4g", 0.261, 0.2165, 0.3431], ["C", "4g", 0.2643, 0.1815, 0.6617], ["C", "4g", 0.3035, 0.1103, 0.0341], ["C", "4g", 0.3689, 0.1804, 0.6717], ["C", "4g", 0.3869, 0.0296, 0.605], ["N", "4g", 0.1757, 0.1072, 0.3094], ["N", "4g", 0.2049, 0.104, 0.0266], ["N", "4g", 0.4479, 0.3285, 0.7439], ["H", "4g", 0.1159, 0.0364, 0.5827], ["H", "4g", 0.1532, 0.1923, 0.9807], ["H", "4g", 0.2499, 0.2803, 0.7045], ["H", "4g", 0.3149, 0.2122, 0.9901], ["H", "4g", 0.455, 0.026, 0.6094], ["S", "4g", 0.3826, 0.3659, 0.3944], ["Cl", "4g", 0.0085, 0.4293, 0.863]]}}, "values": {"formation_energy_eV_per_atom": -0.048, "energy_above_hull_meV_per_atom": 295, "cohesive_energy_eV_per_atom": 4.74, "band_gap_eV": 0.47, "gap_is_direct": false, "least_direct_gap_eV": 0.76, "density_g_per_cm3": 1.97, "volume_Å3_per_atom": 12.43, "magnetic_order": "none", "covalent_groups_of_non_metals_per_formula_unit": {"C10H10N4": 1, "CNS": 2}, "dimensions_of_bonding": 1, "is_polar": false, "nearest_neighbours_Å": {"N–H": 1.03, "C–H": 1.08, "C–N": 1.18, "N–N": 1.26, "C–C": 1.37, "C–S": 1.61, "H–Cl": 2.13, "Cd–N": 2.2}, "neighbours": {"Cd": "2 N at 2.20 Å (172° apart) and 4 Cl (2 at 2.70 and 2 at 2.75 Å) [CdN₂Cl₄ octahedron]", "C1 and C4": "1 H at 1.08 Å, 1 N at 1.34 to 1.35 Å and 1 C at 1.37 to 1.38 Å (N–C–C 120°)", "C2": "1 N at 1.18 Å and 1 S at 1.61 Å (N–C–S 178°)", "C3 and C6": "1 H at 1.08 Å and 2 C at 1.37 to 1.40 Å (C–C–C 118 to 119°)", "C5": "2 C at 1.40 Å and 1 N at 1.41 Å", "N1": "1 C at 1.18 Å and 1 Cd at 2.20 Å (C–N–Cd 159°)", "N2": "1 H at 1.03 Å and 2 C at 1.34 and 1.35 Å (C–N–C 123°)", "N3": "1 N at 1.26 Å and 1 C at 1.41 Å (N–N–C 114°)", "H1, H3, H4 and H5": "1 C at 1.08 Å", "H2": "1 N at 1.03 Å, facing 1 Cl at 2.13 Å (N–H···Cl 161°)", "S": "1 C at 1.61 Å", "Cl": "1 H at 2.13 Å (bonded to another atom) and 2 Cd at 2.70 and 2.75 Å (Cd–Cl–Cd 90°)"}, "shortest_distances_of_other_pairs_Å": {"Cd–Cd": 3.85}, "lowest_mixture_of_other_formulas": [{"formula": "NH4Cl", "space_group": "P-43m", "share_of_atoms": 0.364, "formation_energy_eV_per_atom": -0.706, "structure_is_from": "the Materials Project"}, {"formula": "C", "share_of_atoms": 0.358}, {"formula": "N2", "space_group": "P4_2/mnm", "share_of_atoms": 0.097, "formation_energy_eV_per_atom": -0.047, "structure_is_from": "the Materials Project"}, {"formula": "(NH4)2S5", "space_group": "P2_1/c", "share_of_atoms": 0.091, "formation_energy_eV_per_atom": -0.3, "structure_is_from": "the Materials Project"}, {"formula": "CdS", "space_group": "P6_3mc", "share_of_atoms": 0.061, "formation_energy_eV_per_atom": -0.786, "structure_is_from": "the Materials Project"}, {"formula": "C3H6N6", "space_group": "P2_1/c", "share_of_atoms": 0.03, "formation_energy_eV_per_atom": -0.23}], "energy_above_that_mixture_meV_per_atom": 295}, "measured": ["Measured at an unlisted temperature: a = 14.133 Å, b = 3.969 Å, c = 17.038 Å and β = 117.49° (Guo et al., Dalton transactions, 2015; COD 7033806). The relaxed volume is 3.2% smaller. In the measured cell, the relaxed fractional coordinates put the farthest atom 0.78 Å from its measured place. One N atom's nearest N in the measured crystal lies at 1.39 Å, and in the relaxed one those two lie 1.25 Å apart. One C atom's nearest N in the measured crystal lies at 1.36 Å, and in the relaxed one those two lie 1.41 Å apart. Either the calculation or the measurement may be at fault, since published coordinates are often much less sure than the cell."], "notes_on_the_results": {"notes": ["DFT reaches this structure both by itself and after a learned potential has taken the relaxation's first steps. No distortion of lower symmetry was looked for, except any that an order of spins or orbitals brings, so the crystal may be unstable against one.", "With a gap as narrow as this crystal's, r²SCAN+rVV10 can put the wrong valley lowest, as it does in Ge.", "The crystal's relaxation moved far from the starting structure.", "Through its 2 N and 4 Cl, Cd shares edges with 2 Cd. That count leaves out C and S.", "The strongest bonds, judged by their lengths, form chains and separate C₁₀H₁₀N₄ groups, and the shortest contact between those is H–Cl at 2.13 Å. Between atoms other than H it is C–C at 3.10 Å.", "The formation energy is relative to hcp Cd, graphite, N₂ molecules, H₂ molecules, orthorhombic S₈ and Cl₂ molecules.", "No moments survive from a start with parallel spins.", "The band gap is indirect, from the zone-boundary point k = (0.5, 0, 0) to the zone-boundary point k = (0.5, 0.5, 0). The least direct gap lies at a point near k = (0.45, 0.08, −0.01). Here k is in the reciprocal axes of the conventional cell.", "In r²SCAN+rVV10, a gap as narrow as this crystal's is often half the real one, or less."]}, "run_times": {"relaxation_and_ground_state": ["The learned potential PET-MAD, first guess at the structure, which DFT may not use (66 atoms): 53 s on 4 vCPUs (AMD EPYC).", "r²SCAN+rVV10 single point, 4 runs (66 atoms): from 22 s (18 k-points, spin-polarised) to 48 s (96 k-points) on 16 vCPUs, summing to 2.1 min.", "r²SCAN+rVV10 relaxation, 6 runs (66 atoms): from 17 s (24 k-points, 2 steps) to 1.8 min (24 k-points, 21 steps) on 16 vCPUs (AMD EPYC), summing to 5.5 min.", "r²SCAN+rVV10 single point with band energies, 3 runs (66 atoms, 32 k-points): from 15 s (bands at 15 k-points) to 38 s (bands at 73 k-points) on 16 vCPUs (AMD EPYC), summing to 81 s.", "Together these used 2.5 vCPU-hours."]}}